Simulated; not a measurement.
{"formula": "FePS", "space_group": "P2_1/c", "property": "point defect", "of": {"defect": "F on S's site"}, "method": {"name": "HSE06 supercell at one k-point, with the atoms held where r²SCAN left them after a search in PBEsol, and corrected for its size", "program": "VASP 6.6.1, with our DFT code for the band gap and the permittivities, and pydefect 0.10.1 for the correction", "known_error": "Twenty donors' levels were 0.13 eV from measured ones on average, but the eight deeper than 0.1 eV were 0.3 off and the worst 1.2."}, "notes": ["Charges from +1 to −1 were calculated, in a supercell of 72 atoms whose images lie 10.5 Å apart. There, at one mean-value k-point, away from Γ, VASP relaxed ten defect structures with PBEsol, and then, with r²SCAN, the best at each charge that the defect held. A relaxation stops, often at its first step in the second functional, once it is predicted to gain under 4 meV more in the first or 8 meV in the second, and that gain is counted. One that runs out of steps may have up to 50 meV left. The size correction (after Kumagai and Oba) uses a static permittivity of 27 to 31 by axis.", "HSE06 may make the gap of a non-magnetic compound of Fe far too wide, as it does pyrite's by over 1 eV, so levels may lie nearer one edge or both than is given."], "caution": "Some of these results are doubtful; see the notes after them.", "structure": {"cell": {"a": 5.5, "b": 5.489, "c": 5.544, "beta": 111.11}, "sites": [["Fe", "4e", 0.2235, 0.0008, 0.2075], ["P", "4e", 0.3524, 0.6264, 0.1266], ["S", "4e", 0.1596, 0.1255, 0.8162]], "relaxed_in": "r²SCAN", "starting_structure": "a calculated one from the Materials Project"}, "values": {"host_band_gap_eV": 1.2, "stable_charges": null, "transition_levels": null}, "ground_state": {"method": "r²SCAN", "program": "our DFT code", "energy_above_hull_meV_per_atom": 37, "magnetic_order": "none"}, "notes_on_the_results": {"notes": ["VASP then ran HSE06 on three of the defect's structures and on the perfect cell, with the atoms held. Those are the states that were stable in r²SCAN or might become so, and the hybrid hasn't tested any other charge. The valence-band top is the perfect cell's highest level, moved by r²SCAN's step from its k-point to the true top, and the gap of 1.2 eV is HSE06's by our DFT code.", "The defect seems to be neutral at every Fermi level, with no level found in the gap. No positive state was found to be stable in the gap. No negative state was found to be stable in the gap.", "Counting from the valence-band top, the study from r²SCAN's energies, in the same gap, has (+1/0) at 0.55 eV.", "At a charge of 0, with one unpaired electron, it has 3 Fe at 2.14 to 2.24 Å and 1 P at 2.54 Å, where S had 3 Fe at 2.19 Å and 1 P at 2.22 Å.", "At a charge of 0, HSE06 leaves a force of 1.4 eV/Å, net of any in the perfect cell, on an atom, so that state might gain up to some tenths of an eV by relaxing.", "At a charge of 0 the host's own atoms have taken moments in the hybrid, which the runs without spin lack. That can make it far too stable, so these levels and energies can't be trusted.", "In our runs such a defect very seldom keeps an odd electron at every Fermi level, so another stable charge and its level may well have been missed. Only the nearest neighbours are listed, so longer bonds may be left out.", "The remaining notes are on the crystal's structure and ground state.", "The crystal lies 37 meV per atom above another structure of this formula, one from our own calculations in space group P2_1/c too but with its atoms arranged differently.", "At its size, the gap in r²SCAN is typically 20 to 40% too narrow, by our tests, and can be under half the real one."]}, "run_times": {"this_property": ["Our DFT code, r²SCAN single point (12 atoms, 72 k-points): 7 s on 4 vCPUs (AMD EPYC).", "Our DFT code, HSE06 single point with band energies (12 atoms, 96 k-points, bands at 4 k-points): 2.2 min on 16 vCPUs (AMD EPYC).", "Our DFT code, r²SCAN single point with band energies (12 atoms, 144 k-points, bands at 4 k-points): 12 s on 4 vCPUs (AMD EPYC).", "Our DFT code, r²SCAN DFPT Γ-point phonons, permittivity and Born charges with their ground state (12 atoms, 150 k-points, further k-points of its own for the field's response): 37 s on 16 vCPUs (AMD EPYC).", "pydefect, finite-size charge corrections, 12 runs: 2 to 3 s each on 4 vCPUs (AMD EPYC), summing to 26 s.", "Its runs, timed or not, include those on the perfect crystal, and the semilocal search for the defect's structures."]}}